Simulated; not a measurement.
{"formula": "Zr3Rh4P4", "space_group": "Immm", "property": "relaxed structure and formation energy", "method": {"name": "r²SCAN", "program": "dft", "known_error": "On compounds other than oxides and halides in our tests, it missed measured formation enthalpies by 0.06 eV per atom and volumes by 1.6% on average. Its competing phases and elements may have used any of our builds. Put on one zero, their energies agreed within 0.13 meV per atom in nine of ten, but about one magnetic run in fifty ended in another state."}, "notes": ["A learned potential took the relaxation's first steps, and DFT finished it. No distortion of lower symmetry was looked for, except any that an order of spins or orbitals brings, so the crystal may be unstable against one.", "The hull is built from a list of measured and predicted phases of these elements, in the same method. Most of those were relaxed by a learned potential and then loosely by DFT, which in a few left the potential's cell as it was.", "In our tests the cohesive energies of 22 transition metals missed by 0.4 eV per atom on average, and a compound carries its elements' errors in proportion.", "The states at the Fermi level are averaged over about 0.1 eV.", "A label such as Zr1 counts that element's sites, in the structure's order.", "The formation energy is relative to ω-Zr (lower in r²SCAN than its usual form), fcc Rh and black P (measured enthalpies usually start from red P or else from white P, which lies higher).", "Our list of phases has no other structure of this formula, so none was compared."], "structure": {"cell": {"a": 3.857, "b": 6.793, "c": 12.708}, "sites": [["Zr", "2a", 0, 0, 0], ["Zr", "4j", 0.5, 0, 0.3815], ["Rh", "8l", 0, 0.2953, 0.3252], ["P", "4h", 0, 0.2054, 0.5], ["P", "4i", 0, 0, 0.2165]], "relaxed_in": "r²SCAN", "before_relaxation": {"source": "a calculated one from the Alexandria database", "space_group": "Immm", "cell": {"a": 3.897, "b": 6.802, "c": 12.755}, "sites": [["Zr", "2a", 0, 0, 0], ["Zr", "4j", 0.5, 0, 0.3816], ["Rh", "8l", 0, 0.2958, 0.3261], ["P", "4h", 0, 0.1998, 0.5], ["P", "4i", 0, 0, 0.2163]]}}, "values": {"formation_energy_eV_per_atom": -1.193, "energy_above_hull_meV_per_atom": 93, "cohesive_energy_eV_per_atom": 5.95, "band_gap_eV": 0.0, "states_at_fermi_level_per_eV_per_atom": 0.41, "unenhanced_sommerfeld_coefficient_mJ_per_K2_per_mol_of_atoms": 0.97, "density_g_per_cm3": 8.07, "volume_Å3_per_atom": 15.13, "magnetic_order": "none", "dimensions_of_bonding": 3, "is_polar": false, "nearest_neighbours_Å": {"Rh–P": 2.3, "Zr–P": 2.75}, "neighbours": {"Zr1": "6 P (2 at 2.75 and 4 at 2.78 Å), 8 Rh at 3.25 Å and 4 Zr at 3.72 Å [ZrP₆ octahedron]", "Zr2": "6 P (4 at 2.82 and 2 at 2.85 Å), 6 Rh (4 at 2.87 and 2 at 2.97 Å) and 3 Zr (1 at 3.01 and 2 at 3.72 Å) [distorted ZrP₆ trigonal prism; 2 more P at 3.62 Å]", "Rh": "4 P (1 at 2.30 and 3 at 2.44 Å), 3 Rh at 2.78 Å and 5 Zr (2 at 2.87, 1 at 2.97 and 2 at 3.25 Å) [RhP₄ tetrahedron, angles 105 to 111°]", "P1": "2 Rh at 2.30 Å (149° apart) and 6 Zr (2 at 2.78 and 4 at 2.82 Å)", "P2": "6 Rh at 2.44 Å and 3 Zr (1 at 2.75 and 2 at 2.85 Å)"}, "lowest_mixture_of_other_formulas": [{"formula": "ZrRhP", "space_group": "Pnma", "share_of_atoms": 0.818, "formation_energy_eV_per_atom": -1.395, "structure_is_from": "the Materials Project"}, {"formula": "RhP2", "space_group": "P2_1/c", "share_of_atoms": 0.091, "formation_energy_eV_per_atom": -0.741, "structure_is_from": "the Materials Project"}, {"formula": "Rh2P", "space_group": "Fm-3m", "share_of_atoms": 0.091, "formation_energy_eV_per_atom": -0.844, "structure_is_from": "the Materials Project"}], "energy_above_that_mixture_meV_per_atom": 93}, "notes_on_the_results": {"notes": ["Through its 6 P, Zr1 shares edges with 6 Zr and 8 Rh, and corners with 12 Zr (Zr–P–Zr 137 to 146°) and 4 Rh. Through its 6 P, Zr2 shares faces with 3 Zr, edges with 4 Zr and 6 Rh, and corners with 6 Zr (Zr–P–Zr 137 to 146°) and 8 Rh. Through its 4 P, Rh shares edges with 5 Zr and 3 Rh, and corners with 5 Zr and 10 Rh (Rh–P–Rh 105 to 155°).", "No lower state came from starting with parallel spins."]}, "run_times": {"relaxation_and_ground_state": ["The learned potential PET-MAD, first guess at the structure, which DFT may not use (11 atoms): 10 s on 4 vCPUs (AMD EPYC).", "r²SCAN single point, 5 runs (11 atoms): from 12 s (192 k-points, light settings) to 29 s (540 k-points) on 4 vCPUs (Intel Xeon), summing to 99 s.", "r²SCAN relaxation, 2 runs (11 atoms, 6 steps): 9 s (240 k-points) and 30 s (540 k-points) on 16 vCPUs (Intel Xeon).", "r²SCAN single point with band energies (11 atoms, 300 k-points, bands at 233 k-points): 25 s on 16 vCPUs (Intel Xeon).", "Together these used 24 vCPU-minutes."]}}